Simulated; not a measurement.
{"formula": "ScGaS3", "space_group": "Pnma", "property": "Seebeck coefficient against doping and temperature", "of": {"carriers": "electrons"}, "method": {"name": "Boltzmann equation at a constant relaxation time, on r²SCAN's bands with spin–orbit coupling", "program": "The DFT code and BoltzTraP2 26.3.1", "known_error": "In our only tests with gaps over 1 eV in r²SCAN, on three oxides and TiCoSb, whose gaps reach 2.2 eV, it fell short of all 14 measured coefficients, typically by a third. Our checks add no k-points between the lines that a note describes, so a value can occasionally be off by several times what they show, above all where many bands cross near an edge, as in a supercell."}, "notes": ["Each mass is that of one parabolic band with as many electrons and the same conductivity or Seebeck coefficient.", "The values without an axis are for grains of all orientations side by side.", "While one sign of carrier conducts, the coefficient depends on how the relaxation time changes with energy, and not on its length. The second set of values has scattering in proportion to the density of states, which in doped crystals missed measurements by more, nearly always falling short, and sometimes had the wrong sign.", "Doping only moves the Fermi level in the static crystal's bands, which is crude at 10²¹ per cm³. Phonon drag and polarons are left out, and whether the crystal can be so doped or so heated isn't calculated.", "The remaining notes are on the crystal's structure and ground state.", "The gap in r²SCAN is typically 20 to 30% too narrow, by our tests."], "caution": "Some of these results are doubtful; see the notes after them.", "structure": {"cell": {"a": 10.079, "b": 3.709, "c": 12.347}, "sites": [["Sc", "4c", 0.103, 0.25, 0.1149], ["Ga", "4c", 0.2689, 0.25, 0.7997], ["S", "4c", 0.0817, 0.25, 0.9017], ["S", "4c", 0.0995, 0.25, 0.3269], ["S", "4c", 0.2278, 0.25, 0.6181]], "relaxed_in": "r²SCAN", "starting_structure": "a guess, made by putting other elements into another crystal's structure, and relaxing or resizing it with learned potentials"}, "values": {"net_doping_per_cm3": [1e+18, 1e+19, 1e+20, 1e+21], "seebeck_coefficient_microvolt_per_K": {"300 K": [-626, -429, -237, -85], "600 K": [-717, -519, -322, -141], "900 K": [-762, -563, -366, -173]}, "seebeck_coefficient_with_scattering_by_density_of_states_microvolt_per_K": {"300 K": [-578, -381, -196, -58], "600 K": [-674, -476, -281, -106], "900 K": [-721, -523, -326, -138]}, "seebeck_coefficient_by_axis_microvolt_per_K": {"a": {"300 K": [-640, -442, -248, -80], "600 K": [-712, -514, -316, -123], "900 K": [-745, -546, -348, -150]}, "b": {"300 K": [-625, -427, -236, -88], "600 K": [-724, -526, -330, -154], "900 K": [-774, -575, -378, -187]}, "c": {"300 K": [-579, -382, -192, null], "600 K": [-701, -504, -311, null], "900 K": [null, null, null, null]}}, "conductivity_over_relaxation_time_1e18_per_ohm_m_s": {"300 K": [0.016, 0.16, 1.6, 15], "600 K": [0.015, 0.15, 1.5, 15], "900 K": [0.014, 0.14, 1.4, 14]}, "conductivity_over_relaxation_time_by_axis_1e18_per_ohm_m_s": {"a": {"300 K": [0.02, 0.2, 2.1, 20], "600 K": [0.02, 0.2, 2.0, 19], "900 K": [0.018, 0.18, 1.8, 16]}, "b": {"300 K": [0.024, 0.24, 2.3, 21], "600 K": [0.022, 0.22, 2.2, 22], "900 K": [0.022, 0.22, 2.2, 22]}, "c": {"300 K": [0.0054, 0.053, 0.46, null], "600 K": [0.0038, 0.037, 0.36, null], "900 K": [null, null, null, null]}}, "fermi_level_above_the_conduction_band_bottom_eV": {"300 K": [-0.12, -0.06, 0.0, 0.12], "600 K": [-0.3, -0.19, -0.06, 0.1], "900 K": [-0.5, -0.33, -0.14, 0.07]}, "conductivity_mass_in_electron_masses": {"300 K": [1.7, 1.7, 1.8, 1.9], "600 K": [1.9, 1.9, 1.9, 1.9], "900 K": [2.0, 2.0, 2.0, 2.0]}, "seebeck_mass_in_electron_masses": {"300 K": [2.8, 2.8, 2.8, 3.0], "600 K": [2.8, 2.8, 2.8, 2.8], "900 K": [2.7, 2.7, 2.7, 2.5]}, "highest_power_factor_over_relaxation_time_1e10_W_per_m_K2_s": {"300 K": 11, "600 K": 29, "900 K": 42}, "doping_at_that_power_factor_per_cm3": {"300 K": 4e+20, "600 K": 9e+20, "900 K": 1e+21}, "seebeck_coefficient_at_that_power_factor_microvolt_per_K": {"300 K": -142, "600 K": -146, "900 K": -173}, "gap_of_these_bands_eV": 2.28}, "ground_state": {"method": "r²SCAN", "program": "dft", "energy_above_hull_meV_per_atom": 3, "magnetic_order": "none"}, "notes_on_the_results": {"notes": ["The bands have a gap of 2.28 eV, against a gap of 2.29 eV without spin–orbit coupling.", "The sums count the calculated bands' states within 1.2 eV of the band edges, with BoltzTraP2's limit on the Fermi function's argument (fd._FD_XMAX) set to 60. For the second set, our script finds the mean squared velocity at each energy in bins of 0.005 meV, on up to eight randomly shifted k-meshes.", "BoltzTraP2 interpolated the bands from 648 k-points that symmetry leaves distinct, and misses further points near the edges by about 1 meV. The crystal's lattice planes lie up to 12.3 Å apart, so each k-point near a band edge was put on a line of 16 across the zone, at right angles to those planes. As a check, the sums were repeated with lines of half as many, and with a Fourier series that is smoother from one line to the next, each time with other random shifts. That changes the given tables of Seebeck coefficients and conductivities by 5% or less, with a coefficient's size taken as at least 86 μV/K and at most 500. Any that it changes by over 5%, or doesn't give, is null, as is an axis's coefficient wherever its conductivity is. So is any mass or power factor that rests on one, or itself changes by over 10%, or whose best doping isn't settled.", "The highest power factor is sought among the dopings of 10¹⁷ to 10²¹ per cm³ that give the coefficient the carriers' own sign, and leave the Fermi level within 0.5 eV of the gap. At 900 K it is still rising at one of those limits."]}, "run_times": {"this_property": ["r²SCAN+SOC single point with band energies, 3 runs (20 atoms, 20 k-points): from 13 s (bands at 27 k-points) to 39 s (bands at 107 k-points) on 16 vCPUs (AMD EPYC), summing to 76 s.", "r²SCAN+SOC single point with band energies, 3 runs (20 atoms, 20 k-points): from 97 s (bands at 169 k-points) to 2.4 min (bands at 170 k-points) on 16 vCPUs (Intel Xeon), summing to 5.9 min.", "BoltzTraP2, band interpolation and Boltzmann transport, 3 runs (20 atoms, 22 bands): from 21 s to 23 s (both of those: 648 irreducible k-points) on 4 vCPUs (AMD EPYC), summing to 67 s.", "Together these used 2.0 vCPU-hours."]}}